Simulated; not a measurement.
{"title": "On fluorinated monoclinic HfO₂(-111), with 18.3 F per nm², one Hf atom takes 4 SCH₃ in exchange for the surface's halide", "sort": "ligand exchange", "process": "A model of a step in thermal atomic layer etching. Materials and reagents are varied systematically, so this pair needn't be a known or workable etch.", "surface": "fluorinated monoclinic HfO₂(-111), with 18.3 F per nm². The reacting atom is one of the top Hf atoms, chosen for its bonds to F. As prepared it has 5 F and 3 O as neighbours, of which 1 F is terminal. But the starting surface here is a rebuilt form that a search found, 1.19 eV below the prepared one in r²SCAN+rVV10, in which the Hf atom has already come out onto the surface, 6.3 Å from its site, and has 6 F as neighbours. An O and an F have also traded sites 8 Å from that atom, which gives 0.2 eV of that gain.", "notation": "Each energy is that of its equation's right side less the left, so it's negative where energy is released. What isn't in square brackets is a gas.", "series": [{"series": "On fluorides and fluorinated surfaces, a metal atom takes 4 SCH₃ in exchange for the surface's halide", "what_changes": "the surface", "here": "fluorinated monoclinic HfO₂(-111), with 18.3 F per nm²"}, {"series": "On fluorinated monoclinic HfO₂(-111), with 18.3 F per nm², one Hf atom takes 4 of an anionic ligand in exchange for the surface's halide", "what_changes": "the ligand", "here": "SCH₃"}, {"series": "On fluorinated monoclinic HfO₂(-111), with 18.3 F per nm², one Hf atom takes one SCH₃ after another", "what_changes": "their number", "here": 4}, {"series": "On fluorides and fluorinated surfaces, a metal atom takes as many SCH₃ as its valence", "what_changes": "the surface", "here": "fluorinated monoclinic HfO₂(-111), with 18.3 F per nm²"}], "method": {"slab": "The slab was cut from the bulk crystal, with 3 trilayers, of which the lowest is held. Some of the top layer's O were each exchanged for two F, at places that were sought with the learned potential PET-MAD and ranked in r²SCAN+rVV10. That layer is an oxyfluoride, with about a quarter of the F below the surface. Its back has the same ending, which is held too. For this record DFT relaxed all but the 48 held atoms of the slab's 132 (Hf₃₆O₄₈F₄₈), in a periodic cell of 11.87 by 12.09 Å at 114° (1.31 nm²) that is 30 Å high.", "dft": "Plane-wave PAW DFT in our DFT code, with a cutoff of 570 eV (around which the plane waves fade out), the Γ point alone, Gaussian smearing of 0.02 eV and a dipole correction. Each gas is one molecule in a box, at the same cutoff. Structures were converged on r²SCAN+rVV10's own forces, to 0.03 eV/Å unless a doubt says otherwise, by our optimiser, in which a learned potential only chooses the next point. Each energy is then a single point with a search for lower electronic states, magnetic ones included. The values in HSE06-D3(BJ), rev-vdW-DF2, RPBE and ωB97M-V are such single points on r²SCAN+rVV10's structures, and not those methods' own minima or saddles. RPBE has no dispersion term, so can put a state that dispersion binds, as it does a large adsorbed molecule, far too high.", "search": "Each changed surface was searched with the potential PET-MAD-S 1.6, learned from r²SCAN without spin, with D3(BJ) added, in 528 to 816 relaxations from random starts, short hot dynamics, ligands placed anew and hops of anions. Only forms in which every ligand is whole and bonded to the reacting atom, and no other metal atom has moved by over 1.6 Å, were counted. Those counts include a deeper search, from new starts and with more moves of anions, for the starting surface, the surface with 3 SCH₃ on its Hf atom and 3 F fewer, the surface with 4 SCH₃ on its Hf atom and 4 F fewer and the surface without its Hf atom and 4 F. The prepared surface stays the start unless DFT puts another form over 0.1 eV lower. For the surface with 3 SCH₃ on its Hf atom and 3 F fewer, DFT also relaxed a form that was found from another start, or on the matching slab of Zr. For the surface with 4 SCH₃ on its Hf atom and 4 F fewer, DFT also relaxed a form that was found from another start, or on the matching slab of Zr. A further search began from a form of the state before that DFT had relaxed. More starts were then made from these states' forms and their relatives' (with other ligands, or more or fewer, on this slab or a like one), and most were first relaxed and ranked with a second learned potential. Such a start led DFT to the given form of [the starting surface], [the surface with 3 SCH₃ on its Hf atom and 3 F fewer] and [the surface without its Hf atom and 4 F]. This record's counts and times leave out that ranking, and the starts that weren't kept. Molecules' shapes and spins were searched with the learned potential OrbMol-v2. DFT relaxed the lowest one or few of each, and its own lowest is given. A lower form may exist."}, "known_errors": ["This sort missed our check against the temperatures at which chlorosilanes and TiCl₄ begin to etch fluoride powders, which tests only an order. Over 17 cases, the energy of an atom's whole removal from one flat face in r²SCAN+rVV10 put 28 of 38 like pairs (74%) in the measured order, where the mark was 75% and chance gives 50%. Those cases rest on seven slabs, and no other ligand or sort of surface was tested.", "A search with twice the effort and another seed led DFT to a form of one of the changed surfaces over 0.1 eV lower in 11 of 46 repeated cases (by up to 1.33 eV). Those repeats were made without any deeper search. On halides, slabs with 1.5 to 2.1 times the atoms changed 12 cases' energies by 0.076 eV on average (2.1% of their mean size), and by at most 0.22. VASP, on the same structures and where it found the same total moments, changed 26 cases' energies by 0.035 eV on average (1.3% of their mean size), and by at most 0.18. A finer k-mesh changed 24 cases' energies by 0.007 eV on average (0.2% of their mean size), and by at most 0.08.", "With two or more ligands on the atom, one search alone can miss a far lower form. ", "Molecules and crystals passed our check of the changes between like cases, against measured or tabulated enthalpies, which include the vibrations that these energies lack. r²SCAN+rVV10's mean errors, with their shares of the enthalpies' mean size, were 0.17 eV (5%) for 19 sublimations of halides, 0.10 eV (9%) for 13 gaseous dimers and adducts, 0.31 eV (33%) for 9 gas reactions that each exchange two to four F for Cl (half of it from InF₃ alone) and 0.33 eV (35%) for 4 reactions that form gaseous acetylacetonates. In the first two groups its values mostly lie above the enthalpies. On r²SCAN+rVV10's structures the four shares were 4, 8, 50 and 52% in HSE06-D3(BJ); 11, 10, 39 and 46% in rev-vdW-DF2; 43, 42, 41 and 53% in RPBE; 4, 5, 35 and 24% in ωB97M-V.", "Energies are electronic ones, extrapolated to no smearing, with no zero-point, thermal or entropy terms and no spin–orbit coupling. They hold for this slab and coverage, and the slab's size wasn't varied for this case.", "These are differences between minima. No barrier was calculated, nor any decomposition of the ligands, and each gas is the one written molecule, though some would condense or form larger ones."], "doubts": ["Some of these results are doubtful; see the notes after them."], "values": [{"quantity": "energy to take up the last ligand from its acid", "definition": "[the surface with 3 SCH₃ on its Hf atom and 3 F fewer] + CH₃SH → [the surface with 4 SCH₃ on its Hf atom and 4 F fewer] + HF", "eV": {"r²SCAN+rVV10": 0.87, "HSE06-D3(BJ)": 0.68, "rev-vdW-DF2": 0.76, "ωB97M-V": 0.94}}, {"quantity": "energy for the atom to leave with its ligands", "definition": "[the surface with 4 SCH₃ on its Hf atom and 4 F fewer] → [the surface without its Hf atom and 4 F] + Hf(SCH₃)₄", "eV": {"r²SCAN+rVV10": 3.72, "HSE06-D3(BJ)": 3.87, "rev-vdW-DF2": 2.98, "RPBE": 0.03, "ωB97M-V": 3.9}, "agreement": "The 4 methods with dispersion agree on the sign, and span 0.92 eV, or 25% of r²SCAN+rVV10's value."}, {"quantity": "energy for the atom to leave as its plain halide", "definition": "[the starting surface] → [the surface without its Hf atom and 4 F] + HfF₄", "eV": {"r²SCAN+rVV10": 2.78, "HSE06-D3(BJ)": 2.59, "rev-vdW-DF2": 2.19, "RPBE": 1.03, "ωB97M-V": 2.87}, "agreement": "The 4 methods with dispersion agree on the sign, and span 0.68 eV, or 24% of r²SCAN+rVV10's value. RPBE, without dispersion, has the same sign as r²SCAN+rVV10."}, {"quantity": "energy of the whole removal from this site", "definition": "[the starting surface] + 4 CH₃SH → [the surface without its Hf atom and 4 F] + Hf(SCH₃)₄ + 4 HF", "eV": {"r²SCAN+rVV10": 6.4, "HSE06-D3(BJ)": 5.83, "rev-vdW-DF2": 5.77, "RPBE": 5.0, "ωB97M-V": 6.57}, "agreement": "The 4 methods with dispersion agree on the sign, and span 0.80 eV, or 13% of r²SCAN+rVV10's value. RPBE, without dispersion, has the same sign as r²SCAN+rVV10."}], "notes": ["With 3 SCH₃, 1 of the surface's own O has changed site. That state's energy includes this, on which the methods can differ much.", "With 3 SCH₃, the Hf atom has moved 6.3 Å from its place in the rebuilt surface.", "With 4 SCH₃, 1 of the surface's own O has changed site. That state's energy includes this, on which the methods can differ much.", "With 4 SCH₃, the Hf atom has moved 6.4 Å from its place in the rebuilt surface."], "states": {"about": "All of these are r²SCAN+rVV10's, unless a key names another method. An atom's number is its place in the cell, and a bonded neighbour is any atom within about 1.3 times the sum of the covalent radii. A slab's gap and edges are those of the whole thin slab at its k-points, surface states and underside included, so they aren't the material's own. Where a molecule has no bound empty level, its LUMO is a state of its box. The dipole is the whole cell's, and is positive where its positive end is on top. Numbers differ from state to state. Positions are those of the reacting atom, its ligands and their bonded neighbours, or of the atoms around a vacancy, with the vacuum along +z.", "each": [{"state": "the starting surface", "formula": "Hf₃₆O₄₈F₄₈", "other_starts_relaxed_by_dft_lie_higher_by_eV": [0.22, 0.35, 0.62, 0.67, 0.68, 0.76, 0.77, 0.9, 1.19], "bonded_neighbours_Å": {"Hf112": "F127 1.88, F131 1.89, F95 1.89, F125 2.19, F130 2.20, F128 2.22"}, "bonds_that_tie_it_to_the_surface_Å": {"Hf112": [2.19, 2.2, 2.22]}, "bader_charges_e": {"Hf112": 2.85}, "gap_eV": {"r²SCAN+rVV10": 5.09, "HSE06-D3(BJ)": 6.27}, "band_edges_from_the_vacuum_eV": {"r²SCAN+rVV10": {"highest_filled": -9.91, "lowest_empty": -4.83}, "HSE06-D3(BJ)": {"highest_filled": -10.78, "lowest_empty": -4.51}}, "dipole_e_Å": -0.24, "positions_Å": "F95 0.26 -3.77 18.75; Hf112 -0.50 -2.18 18.07; F125 -1.22 -0.74 16.59; F127 -1.98 -1.86 19.19; F128 0.85 -2.43 16.33; F130 -1.84 -3.41 16.84; F131 0.70 -0.86 18.68"}, {"state": "the surface with 3 SCH₃ on its Hf atom and 3 F fewer", "formula": "Hf₃₆C₃H₉S₃O₄₈F₄₅", "other_starts_relaxed_by_dft_lie_higher_by_eV": [0.07, 0.08, 0.08, 0.58, 0.74, 1.06, 1.48, 1.83, 1.84, 1.99, 2.03], "bonded_neighbours_Å": {"Hf111": "F123 1.88, F126 2.03, O108 2.34, S140 2.50, S135 2.54, S130 2.62"}, "bonds_that_tie_it_to_the_surface_Å": {"Hf111": [2.03, 2.34]}, "ligands'_bonds_to_metal_atoms_Å": ["SCH₃: S130–Hf106 2.64, S130–Hf111 2.62", "SCH₃: S135–Hf111 2.54, S135–Hf113 2.66", "SCH₃: S140–Hf102 2.70, S140–Hf111 2.50"], "rise_from_its_starting_place_Å": -0.65, "bader_charges_e": {"Hf111": 2.52, "S130": -0.62, "S135": -0.61, "S140": -0.64, "sum over the ligands": -1.41}, "gap_eV": {"r²SCAN+rVV10": 3.64, "HSE06-D3(BJ)": 4.49}, "dipole_e_Å": 0.89}, {"state": "the surface with 4 SCH₃ on its Hf atom and 4 F fewer", "formula": "Hf₃₆C₄H₁₂S₄O₄₈F₄₄", "other_starts_relaxed_by_dft_lie_higher_by_eV": [0.06, 0.34, 0.41, 1.05, 1.77, 1.77, 1.82, 2.1], "bonded_neighbours_Å": {"Hf111": "F101 2.23, F95 2.23, S139 2.39, S129 2.39, S144 2.57, S134 2.61"}, "bonds_that_tie_it_to_the_surface_Å": {"Hf111": [2.23, 2.23]}, "ligands'_bonds_to_metal_atoms_Å": ["SCH₃: S129–Hf111 2.39", "SCH₃: S134–Hf98 3.09, S134–Hf106 2.67, S134–Hf111 2.61", "SCH₃: S139–Hf111 2.39", "SCH₃: S144–Hf111 2.57, S144–Hf113 2.64"], "rise_from_its_starting_place_Å": -0.16, "bader_charges_e": {"Hf111": 2.33, "S129": -0.55, "S134": -0.63, "S139": -0.55, "S144": -0.61, "sum over the ligands": -1.89}, "gap_eV": {"r²SCAN+rVV10": 2.57, "HSE06-D3(BJ)": 3.35}, "band_edges_from_the_vacuum_eV": {"r²SCAN+rVV10": {"highest_filled": -6.59, "lowest_empty": -4.02}, "HSE06-D3(BJ)": {"highest_filled": -7.08, "lowest_empty": -3.73}}, "dipole_e_Å": 0.29, "positions_Å": "F95 -4.41 0.80 16.28; Hf98 -4.21 5.41 14.22; F101 -6.77 3.13 16.59; Hf106 -4.38 1.98 14.55; Hf111 -5.47 1.89 17.91; Hf113 -7.61 -0.20 15.02; S129 -6.17 3.34 19.69; C130 -6.73 4.92 18.94; H131 -6.89 5.62 19.76; H132 -7.66 4.77 18.40; H133 -5.97 5.31 18.28; S134 -3.90 3.55 16.66; C135 -2.21 3.18 17.24; H136 -1.50 3.55 16.50; H137 -2.08 3.71 18.18; H138 -2.08 2.12 17.39; S139 -4.08 0.77 19.49; C140 -3.81 -0.90 18.78; H141 -2.87 -0.92 18.24; H142 -4.63 -1.20 18.13; H143 -3.76 -1.60 19.62; S144 -7.29 0.10 17.62; C145 -8.76 0.85 18.39; H146 -9.57 0.13 18.32; H147 -8.52 1.06 19.43; H148 -9.04 1.78 17.88"}, {"state": "CH₃SH", "formula": "CH₄S", "bonded_neighbours_Å": {"H1": "S2 1.34"}, "bader_charges_e": {"H1": -0.06, "S2": 0.02}}, {"state": "HF", "formula": "HF", "bonded_neighbours_Å": {"H1": "F2 0.92"}, "bader_charges_e": {"H1": 0.72, "F2": -0.72}}, {"state": "the surface without its Hf atom and 4 F", "formula": "Hf₃₅O₄₈F₄₄", "other_starts_relaxed_by_dft_lie_higher_by_eV": [0.29, 0.32, 0.35, 0.35, 0.69, 0.93, 1.0, 1.0, 1.02, 1.18], "bonded_neighbours_Å": {"F124": "Hf105 1.89", "F126": "Hf111 1.89", "F121": "Hf103 1.89", "Hf105": "F124 1.89, F100 2.22, O93 2.11, O110 2.14, O88 2.18, O86 2.21, O80 2.23", "F123": "Hf106 1.90", "Hf112": "F127 1.87, F116 2.10, F99 2.22, F113 2.43, O85 2.05, O110 2.12, O88 2.14", "Hf106": "F123 1.90, F119 2.18, O89 2.10, O108 2.12, O85 2.14, O91 2.23, O79 2.27"}, "gap_eV": {"r²SCAN+rVV10": 5.04, "HSE06-D3(BJ)": 6.23}, "dipole_e_Å": -0.01, "positions_Å": "Hf105 -3.50 9.35 14.50; Hf106 2.61 13.06 14.53; Hf112 -0.61 10.79 15.18; F121 -6.46 10.78 16.63; F123 2.82 12.85 16.41; F124 -3.72 9.42 16.38; F126 -7.11 7.24 16.94"}, {"state": "Hf(SCH₃)₄", "formula": "HfC₄H₁₂S₄", "other_starts_relaxed_by_dft_lie_higher_by_eV": [0.05], "bonded_neighbours_Å": {"Hf1": "S17 2.39, S7 2.39, S2 2.40, S12 2.41"}, "bader_charges_e": {"Hf1": 2.12, "S2": -0.54, "S7": -0.55, "S12": -0.58, "S17": -0.56}, "homo_lumo_gap_eV": {"r²SCAN+rVV10": 3.72, "HSE06-D3(BJ)": 4.51}, "positions_Å": "Hf1 9.37 9.75 8.13; S2 10.48 10.45 6.12; C3 11.91 10.82 7.20; H4 12.09 11.90 7.22; H5 11.78 10.49 8.25; H6 12.79 10.30 6.83; S7 7.05 9.39 7.66; C8 6.83 11.16 7.20; H9 7.73 11.76 7.38; H10 6.57 11.22 6.15; H11 6.02 11.57 7.81; S12 9.68 11.34 9.92; C13 8.14 11.14 10.90; H14 8.40 11.36 11.94; H15 7.39 11.86 10.56; H16 7.75 10.13 10.83; S17 10.25 7.65 8.86; C18 10.00 6.79 7.26; H19 9.32 7.32 6.60; H20 9.57 5.81 7.47; H21 10.96 6.68 6.76"}, {"state": "HfF₄", "formula": "HfF₄", "bonded_neighbours_Å": {"Hf1": "F5 1.89, F2 1.89, F4 1.89, F3 1.89"}, "bader_charges_e": {"Hf1": 2.78, "F5": -0.69}}]}, "notes_on_the_results": {"doubts": ["In the surface with 3 SCH₃ on its Hf atom and 3 F fewer, 3 atoms that lay over 6 Å from the site have moved by over 0.9 Å, so its energy includes a wider rearrangement, and may depend on the cell.", "In the surface with 4 SCH₃ on its Hf atom and 4 F fewer, 4 atoms that lay over 6 Å from the site have moved by over 0.9 Å, so its energy includes a wider rearrangement, and may depend on the cell."]}, "run_times": ["r²SCAN+rVV10 relaxation in our DFT code, with the learned potential PET-MAD choosing the steps, 67 runs (127 to 148 atoms): 49 to 431 s each on 16 vCPUs (AMD EPYC, AMD EPYC 9755, Intel Xeon).", "r²SCAN+rVV10 single point in our DFT code, with a search for lower electronic states, 67 runs (127 to 148 atoms): 107 to 855 s each on 16 vCPUs (AMD EPYC, AMD EPYC 9755, Intel Xeon, Intel Xeon 6975P-C, Intel Xeon Platinum 8488C).", "search for low forms with the learned potential PET-MAD and D3(BJ), 18 runs (127 to 148 atoms): 871 to 7,821 s each on 16 vCPUs (AMD EPYC, Intel Xeon).", "search for low forms with the learned potential PET-MAD and D3(BJ), 2 runs (132 atoms): 2,645 to 3,143 s each on 32 vCPUs (AMD EPYC).", "rev-vdW-DF2 single point in our DFT code, with a search for lower electronic states, 5 runs (127 to 148 atoms): 71 to 173 s each on 16 vCPUs (AMD EPYC, AMD EPYC 9755).", "RPBE single point in our DFT code, with a search for lower electronic states, 5 runs (127 to 148 atoms): 51 to 234 s each on 16 vCPUs (AMD EPYC, AMD EPYC 9755).", "HSE06-D3(BJ) single point in our DFT code, with a search for lower electronic states, 5 runs (127 to 148 atoms): 23 to 30 s each on one H100.", "ωB97M-V single point in our DFT code, with a search for lower electronic states, 5 runs (127 to 148 atoms): 56 to 79 s each on one H100.", "search for a molecule's low forms with the learned potential OrbMol-v2, 4 runs (2 to 21 atoms): 11 to 72 s each on 8 vCPUs (AMD EPYC, Intel Xeon).", "r²SCAN+rVV10 relaxation of a molecule in our DFT code, with the learned potential OrbMol-v2 choosing the steps, 5 runs (2 to 21 atoms): 12 to 188 s each on 16 vCPUs (AMD EPYC, Intel Xeon).", "r²SCAN+rVV10 single point of a molecule in our DFT code, with a search for lower electronic states, 3 runs (2 to 6 atoms): 32 to 57 s each on 8 vCPUs (AMD EPYC).", "rev-vdW-DF2 single point of a molecule in our DFT code, with a search for lower electronic states, 3 runs (2 to 6 atoms): 18 to 25 s each on 8 vCPUs (AMD EPYC).", "RPBE single point of a molecule in our DFT code, with a search for lower electronic states, 3 runs (2 to 6 atoms): 9 to 13 s each on 8 vCPUs (AMD EPYC).", "HSE06-D3(BJ) single point of a molecule in our DFT code, with a search for lower electronic states, 2 runs (2 to 6 atoms): 19 to 25 s each on 8 vCPUs (AMD EPYC).", "ωB97M-V single point of a molecule in our DFT code, with a search for lower electronic states, 2 runs (2 to 6 atoms): 66 to 85 s each on 8 vCPUs (AMD EPYC).", "r²SCAN+rVV10 single point of a molecule in our DFT code, with a search for lower electronic states, 2 runs (21 atoms): 102 to 136 s each on 16 vCPUs (AMD EPYC, Intel Xeon).", "rev-vdW-DF2 single point of a molecule in our DFT code, with a search for lower electronic states (21 atoms): 43 s on 16 vCPUs (Intel Xeon).", "RPBE single point of a molecule in our DFT code, with a search for lower electronic states (21 atoms): 27 s on 16 vCPUs (Intel Xeon).", "HSE06-D3(BJ) single point of a molecule in our DFT code, with a search for lower electronic states (21 atoms): 140 s on 16 vCPUs (Intel Xeon).", "ωB97M-V single point of a molecule in our DFT code, with a search for lower electronic states (21 atoms): 416 s on 16 vCPUs (Intel Xeon).", "HSE06-D3(BJ) single point of a molecule in our DFT code, with a search for lower electronic states (5 atoms): 11 s on one H200.", "ωB97M-V single point of a molecule in our DFT code, with a search for lower electronic states (5 atoms): 17 s on one H100."]}